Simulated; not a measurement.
{"formula": "C5H9O4PS", "space_group": "Pna2_1", "property": "Bader charges", "method": {"name": "r²SCAN+rVV10, with Bader's analysis of the density", "program": "our DFT code", "known_error": "In our tests on over 100 crystals, our DFT code's and VASP's mean charges of an element differed by 0.01 e in the median, and by about 0.3 e at most, in perchlorates, where our DFT code's match a calculation with all the electrons."}, "notes": ["Sites are numbered by element in the order of the structure's list, and are given only where an element's atoms differ by 0.05 e or more.", "A Bader charge is not an oxidation state: in a salt it's usually smaller, and in an alloy it also counts how the atoms share the space.", "Our own script averages the atoms' charges, and gives any maximum of the density on a bond between two like atoms of a non-metal or metalloid to those atoms.", "The remaining notes are on the crystal's structure and ground state.", "In a crystal of molecules, the gap in r²SCAN+rVV10 was typically 35 to 45% narrower than by G₀W₀ in our tests."], "values": {"mean_charges_e": {"C": 0.34, "H": 0.13, "P": 3.41, "O": -1.31, "S": -1.07}, "charges_of_unlike_sites_e": {"C1": 0.53, "C2": 0.38, "C3": 0.03, "C4": 0.39, "C5": 0.39, "H1": 0.04, "H2": 0.09, "H3": 0.06, "H4": 0.09, "H5": 0.08, "H6": 0.61, "H7": 0.07, "H8": 0.08, "H9": 0.07, "O1": -1.17, "O2": -1.36, "O3": -1.36, "O4": -1.36}, "mean_basin_volumes_Å3": {"C": 7.0, "H": 5.7, "P": 4.4, "O": 14.8, "S": 36.0}}, "structure": {"cell": {"a": 11.239, "b": 9.426, "c": 7.029}, "sites": [["C", "4a", 0.0694, 0.1514, 0], ["C", "4a", 0.1139, 0.1807, 0.343], ["C", "4a", 0.1659, 0.1328, 0.1529], ["C", "4a", 0.2023, 0.9769, 0.1645], ["C", "4a", 0.2237, 0.7224, 0.6123], ["H", "4a", -0.0125, 0.1042, 0.056], ["H", "4a", 0.0383, 0.1154, 0.3849], ["H", "4a", 0.0531, 0.2645, 0.976], ["H", "4a", 0.0875, 0.2918, 0.3384], ["H", "4a", 0.1254, 0.9084, 0.1895], ["H", "4a", 0.1412, 0.1394, 0.7434], ["H", "4a", 0.1838, 0.6963, 0.475], ["H", "4a", 0.249, 0.9436, 0.0363], ["H", "4a", 0.244, 0.8352, 0.62], ["P", "4a", 0.1739, 0.5971, 0.927], ["O", "4a", 0.0964, 0.0791, 0.8288], ["O", "4a", 0.1318, 0.6951, 0.7568], ["O", "4a", 0.2044, 0.169, 0.4939], ["O", "4a", 0.2159, 0.455, 0.8251], ["S", "4a", 0.0622, 0.5715, 0.1281]], "relaxed_in": "r²SCAN+rVV10", "starting_structure": "a measured one from the Crystallography Open Database"}, "ground_state": {"method": "r²SCAN+rVV10", "program": "our DFT code", "energy_above_hull_meV_per_atom": 205, "magnetic_order": "none"}, "notes_on_the_results": {"notes": ["The remaining notes are on the crystal's structure and ground state.", "Its volume ends 7% smaller than in the measured structure from which it began. The calculation leaves out thermal and zero-point expansion."]}, "run_times": {"this_property": ["Our DFT code, r²SCAN+rVV10 single point with Bader charges (80 atoms, 48 k-points): 50 s on 16 vCPUs (Intel Xeon)."]}}